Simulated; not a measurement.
{"formula": "KPdHCl6", "space_group": "P-1", "property": "orbital make-up of the electronic states", "method": {"name": "r²SCAN+rVV10, with Löwdin's projections of the states", "program": "our DFT code", "known_error": "In our tests on 61 crystals, our DFT code and VASP agreed within 0.05 eV on a centre and 1 point on a share nine times in ten, but another choice of orbitals often changes a share by 10 to 60% of itself, and typically moves a centre by 0.1 eV, or by 0.3 for an early metal's d and 0.7 for a metal's p."}, "notes": ["Our DFT code projects the states on free atoms' orbitals, made orthogonal by Löwdin's method, and our own script averages over energy, so counts and shares are approximate.", "A shell's centre is the mean energy of the middle 80% of its filled states, over all its element's atoms, and its marks are the means around their 10% and 90% points. Its count includes its share of the bonds, so a formally empty shell has one too.", "Energies are from the valence-band top, and states are counted down to −12 eV, or −17 for K 3p and Cl 3p. A shell may have gaps between its marks, so its centre is a mean and needn't be a level. Weight in a distant band can pull a mark far out, and the centre too.", "The shares of the highest filled and the lowest empty state are means over any states that are degenerate with them. Those within 0.3 eV can differ, since a flatter band nearby can outweigh that state.", "The rest of the states lies in shells that aren't named, such as most elements' outer s, or in no orbital, as between the atoms. Most metals' empty p shells aren't projected on, so their neighbours' counts and shares take in part of that weight.", "The remaining notes are on the crystal's structure and ground state.", "In our tests on compounds of Rh, Ir, Pd, Pt or Au with oxygen or a halogen, the gap in r²SCAN+rVV10 was typically 30 to 50% narrower than HSE06's, which may itself be too wide."], "caution": "The crystal's structure or ground state is in some doubt; see the notes after the results.", "structure": {"cell": {"a": 5.86, "b": 5.907, "c": 6.335, "alpha": 74.87, "beta": 75.58, "gamma": 93.33}, "sites": [["K", "1a", 0, 0, 0], ["Pd", "1h", 0.5, 0.5, 0.5], ["H", "1g", 0, 0.5, 0.5], ["Cl", "2i", 0.2596, 0.5542, 0.8316], ["Cl", "2i", 0.1654, 0.3125, 0.4488], ["Cl", "2i", 0.4353, 0.8597, 0.2797]], "relaxed_in": "r²SCAN+rVV10", "starting_structure": "a calculated one from the Alexandria database"}, "values": {"filled_shells": {"K 3p": {"electrons_per_atom": 6.0, "centre_eV": -11.72, "lower_mark_eV": -11.8, "upper_mark_eV": -11.7}, "Pd 4d": {"electrons_per_atom": 8.3, "centre_eV": -3.73, "lower_mark_eV": -5.1, "upper_mark_eV": -1.0}, "H 1s": {"electrons_per_atom": 0.5, "centre_eV": -6.3, "lower_mark_eV": -6.7, "upper_mark_eV": -4.0}, "Cl 3p": {"electrons_per_atom": 5.3, "centre_eV": -1.93, "lower_mark_eV": -4.8, "upper_mark_eV": -0.4}}, "shares_within_0.3_eV_of_the_valence_band_top_percent": {"Cl 3p": 94, "Pd 4d": 5, "the rest": 1}, "shares_within_0.3_eV_of_the_conduction_band_bottom_percent": {"Cl 3p": 61, "Pd 4d": 35, "the rest": 4}, "shares_of_the_highest_filled_state_percent": {"Cl 3p": 90, "Pd 4d": 9, "the rest": 1}, "shares_of_the_lowest_empty_state_percent": {"Cl 3p": 60, "Pd 4d": 36, "the rest": 4}}, "ground_state": {"method": "r²SCAN+rVV10", "program": "our DFT code", "energy_above_hull_meV_per_atom": 50, "magnetic_order": "none"}, "notes_on_the_results": {"notes": ["The highest energy at which K 3p holds most of the states is −11.63 eV, and the next band begins 4.90 eV above that.", "The remaining notes are on the crystal's structure and ground state.", "The crystal's relaxation moved far from the starting structure."]}, "run_times": {"this_property": ["Our DFT code, r²SCAN+rVV10 single point with density of states (9 atoms, 5×5×5 k-mesh, 10×10×10 k-mesh for the density of states): 48 s on 16 vCPUs (Intel Xeon)."]}}